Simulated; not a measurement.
{"material": "amorphous Sn₅₅Ga₂₉Al₁₆ oxide", "nominal_atomic_percent": {"Al": 5.77, "Ga": 10.45, "O": 63.96, "Sn": 19.82}, "how_its_cells_were_made": "The learned potential PET-MAD-S 1.6 cooled 6 melts of about 99 atoms (starting temperature 3100 to 3800 K) at 69 to 85 K/ps, with its pressure corrected to DFT's, to 45% of their starting temperature, and then to 300 K in a few ps. VASP, in r²SCAN+rVV10 without spin, then relaxed each glass's atoms and volume at 0 K. Springs kept the hot anions from pairing. So fast a quench leaves more disorder than a real glass has, and the composition may really crystallise or unmix.", "cell": "Number 6 of 6. One cell's values scatter about the glass's.", "atoms_in_the_cell": {"Al": 6, "Ga": 10, "O": 62, "Sn": 19}, "structure": {"method": "A learned potential's quench, last relaxed in r²SCAN+rVV10 by our DFT code.", "cubic_cell_side_angstrom": 10.597, "positions_angstrom": {"Al": [[7.61, 6.93, 7.86], [6.21, 5.35, 5.85], [9.39, 4.03, 7.62], [3.77, 2.37, 9.22], [3.95, 9.32, 1.76], [5.85, 10.13, 4.39]], "Ga": [[5.21, 3.24, 4.21], [2.25, 3.54, 3.37], [10.41, 1.74, 8.98], [7.19, 1.65, 9.01], [5.27, 7.36, 10.38], [7.53, 5.17, 9.95], [4.43, 4.11, 0.86], [9.29, 9.33, 9.71], [2.9, 8.91, 4.84], [3.85, 5.48, 8.24]], "O": [[9.03, 7.81, 8.59], [10.42, 5.56, 7.75], [6.7, 8.52, 7.34], [7.14, 2.87, 3.94], [9.79, 1.17, 4.05], [3.43, 3.49, 4.74], [6.71, 7.07, 1.49], [4.43, 6.19, 1.02], [1.36, 2.26, 2.47], [5.59, 10.15, 2.65], [7.11, 1.45, 6.98], [4.61, 9.34, 5.44], [9.23, 3.54, 2.47], [9.1, 5.82, 0.17], [6.55, 1.54, 0.22], [5.22, 3.18, 2.34], [1.64, 1.58, 5.33], [5.1, 1.25, 4.84], [5.13, 9.11, 0.39], [4.29, 4.19, 9.42], [1.22, 7.83, 8.28], [6.72, 8.24, 4.16], [3.98, 7.19, 8.96], [0.21, 2.15, 0.15], [2.4, 0.94, 9.39], [2.48, 8.4, 1.0], [0.36, 10.57, 1.41], [5.81, 3.66, 6.09], [7.97, 10.5, 8.92], [2.89, 4.6, 2.04], [9.46, 8.98, 5.93], [3.9, 8.08, 3.14], [8.15, 1.05, 1.99], [3.92, 9.74, 8.09], [5.63, 5.37, 4.18], [6.61, 4.2, 0.52], [3.36, 2.51, 7.45], [3.53, 2.52, 0.36], [1.36, 9.43, 3.96], [3.12, 0.17, 1.97], [0.06, 10.42, 8.96], [8.11, 9.09, 0.55], [0.83, 6.75, 2.43], [0.39, 3.0, 7.71], [9.04, 3.73, 5.79], [9.4, 8.54, 2.94], [0.99, 4.22, 4.59], [7.67, 6.4, 6.06], [1.56, 5.67, 10.16], [1.7, 9.72, 6.42], [5.33, 1.68, 8.67], [10.36, 8.13, 0.29], [2.89, 7.42, 5.92], [7.97, 5.06, 8.17], [8.49, 6.07, 3.3], [9.53, 0.87, 6.62], [7.45, 10.54, 5.03], [8.75, 2.69, 8.85], [2.4, 5.08, 7.09], [6.66, 6.73, 9.41], [10.37, 6.52, 5.13], [5.15, 6.18, 6.98]], "Sn": [[1.9, 3.23, 6.3], [6.71, 10.35, 1.05], [5.57, 6.97, 3.08], [8.03, 10.04, 6.95], [10.07, 1.68, 2.1], [2.36, 6.34, 1.22], [1.97, 9.79, 8.38], [8.7, 7.29, 1.51], [1.16, 6.64, 6.59], [8.27, 1.86, 5.24], [2.04, 1.26, 0.81], [4.65, 8.17, 7.18], [10.58, 6.62, 9.48], [5.11, 1.86, 6.7], [7.17, 2.85, 1.89], [0.35, 0.1, 5.34], [8.62, 7.66, 4.68], [0.76, 8.77, 2.14], [9.74, 4.75, 4.12]]}}, "density": {"method": "The volume that VASP's r²SCAN+rVV10 gave after the learned potential's quench.", "known_error": "It was 4% from the measured density (root mean square) in 45 oxide glasses and dense films.", "g_per_cm3": 5.73}, "thermal_conductivity": {"method": "Calculated by the harmonic theory of Allen and Feldman, in r²SCAN+rVV10 without spin, by our plane-wave PAW DFT code. That relaxed the cell's atoms again at its volume, to 0.003 eV/Å, and found its force constants by perturbation theory, at 500 eV and Γ. They were interpolated to 4×4×4 wavevectors, with the long-ranged forces of the Born charges. A mode's diffusivity sums its couplings to the others by the heat flux, and we gave that sum's delta function a Gaussian's standard deviation of 1.2 meV, which is four spacings of the lower half of the modes. The modes have Bose–Einstein statistics, and the structure is frozen at every temperature. Anharmonicity, the long free paths of sound waves, any electrons' heat and a film's interfaces are left out.", "known_error": "It usually reads low, and it failed its check on films. For about 55 bulk oxide glasses at room temperature, it gave a median 0.8 of the measured value, and 0.65 to 1.1 for eight in ten. About a quarter of those were measured as diffusivities, which we multiplied by our own heat capacities. For 19 oxide and nitride films the median was 0.8 too, but that range was 0.5 to 1.6, and it predicted the changes between one laboratory's films no better than assuming none. In–Zn and In–Ga–Zn oxides read 0.45 to 0.75, and no oxide of Hf or Zr could be checked. Other temperatures are nearly unchecked, and the cold values can be much lower still, as Si₃N₄'s was at 100 K.", "at_300_k_w_per_m_k": 0.799, "along_x_y_and_z_at_300_k_w_per_m_k": [0.818, 0.775, 0.804], "by_temperature_w_per_m_k": {"100 K": 0.41, "150 K": 0.56, "200 K": 0.667, "250 K": 0.744, "300 K": 0.799, "400 K": 0.868, "500 K": 0.907, "600 K": 0.93}}, "dielectric_response": {"method": "Perturbation theory in r²SCAN+rVV10 by our DFT code, on a shifted 2×2×2 mesh, with the ions' part from the harmonic modes at Γ. One soft mode can dominate that part in a cell.", "known_error": "These weren't themselves checked against measurements. In 356 oxide cells both constants were a median 2% above those of a method in VASP, whose static constant erred by about 25% against measured oxides. That one was 1.6 to 1.8 times too high for five of nine films with much La or Zr, and only 0.4 to 0.6 of the four highest measured constants, those of Nb₂O₅, SrTa₂O₆, LaLuO₃ and a bismuth borate.", "electronic_dielectric_constant": 3.86, "static_dielectric_constant": 12.8, "mean_born_charges_e": {"Al": 3.0, "Ga": 3.09, "O": -2.0, "Sn": 3.96}}, "run_times": ["r²SCAN+rVV10 relaxation, perturbation theory with a field and Allen–Feldman sums in our DFT code (97 atoms): 614 s on 16 vCPUs (AMD EPYC)."]}